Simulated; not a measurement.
{"formula": "NaDyNiWO6", "space_group": "P2_1", "property": "Bader charges", "method": {"name": "r²SCAN+U (U = 2.4 eV on Ni and 3 eV on W), with Bader's analysis of the density", "program": "our DFT code", "known_error": "In our tests on ten compounds of lanthanides with 4f in the core, our DFT code's charge on the lanthanide was 0.03 to 0.08 e higher than VASP's, and no other element's differed by more."}, "notes": ["Sites are numbered by element in the order of the structure's list, and are given only where an element's atoms differ by 0.05 e or more.", "A Bader charge is not an oxidation state: in a salt it's usually smaller, and in an alloy it also counts how the atoms share the space.", "Our own script averages the atoms' charges, and gives any maximum of the density on a bond between two like atoms of a non-metal or metalloid to those atoms.", "The values leave out spin–orbit coupling.", "The remaining notes are on the crystal's structure and ground state.", "Dy is calculated as trivalent, with its 4f electrons held in the core, so their moment and levels are left out. Its PAW file is pslibrary's, regenerated with an added f projector that was set by agreement with VASP.", "In our tests on oxides of divalent Mn or Ni, the gap in r²SCAN with a U was mostly too narrow, by up to 1.8 eV.", "With spin–orbit coupling a gap in r²SCAN+U is usually too narrow, so it needn't be nearer the real one than the gap without.", "The ground state's values with spin–orbit coupling are our DFT code's without it, plus the changes that VASP finds in r²SCAN+U, since our DFT code can't add it with our PAW files that hold 4f electrons in the core.", "r²SCAN+U can choose the wrong magnetic order, or give one to a crystal that really has none."], "caution": "The crystal's structure or ground state is in some doubt; see the notes after the results.", "structure": {"cell": {"a": 5.314, "b": 5.496, "c": 7.741, "beta": 90.12}, "sites": [["Na", "2a", 0.2459, 0, 0.0015], ["Dy", "2a", 0.2653, 0.1027, 0.5007], ["Ni", "2a", 0.25, 0.5434, 0.7502], ["W", "2a", 0.2395, 0.5385, 0.2342], ["O", "2a", 0.0544, 0.2189, 0.7792], ["O", "2a", 0.0746, 0.2384, 0.2166], ["O", "2a", 0.1454, 0.5049, 0.4953], ["O", "2a", 0.3293, 0.568, 0.0092], ["O", "2a", 0.4401, 0.8175, 0.3139], ["O", "2a", 0.466, 0.8428, 0.687]], "relaxed_in": "r²SCAN+U (U = 2.4 eV on Ni and 3 eV on W)", "starting_structure": "a calculated one from the Open Quantum Materials Database"}, "values": {"mean_charges_e": {"Na": 0.89, "Dy": 2.22, "Ni": 1.38, "W": 3.16, "O": -1.27}, "charges_of_unlike_sites_e": {"O1": -1.23, "O2": -1.24, "O3": -1.35, "O4": -1.19, "O5": -1.31, "O6": -1.32}, "mean_basin_volumes_Å3": {"Na": 7.9, "Dy": 12.7, "Ni": 8.8, "W": 8.6, "O": 12.5}}, "ground_state": {"method": "r²SCAN+U", "program": "our DFT code", "energy_above_hull_meV_per_atom": 2, "magnetic_order_without_4f_moments": "antiferromagnetic"}, "notes_on_the_results": {"notes": ["The remaining notes are on the crystal's structure and ground state.", "The ground state's band edges weren't searched for again with spin–orbit coupling, so its gap with that may be too wide."]}, "run_times": {"this_property": ["Our DFT code, r²SCAN+U single point with Bader charges (40 atoms, 96 k-points, spin-polarised): 3.4 min on 16 vCPUs (AMD EPYC)."]}}